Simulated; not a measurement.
{"formula": "Ba2CaZn2", "space_group": "P4/mbm", "property": "magnetic moments under pressure", "method": {"name": "r²SCAN, from cells of slightly less and more volume with the shape and atoms relaxed, at 0 K", "program": "dft", "known_error": "In our tests of r²SCAN on three strongly magnetic metals, the net moment's fall with pressure was within 12% of the measured one in two of them, but three times too small in YFe₂, and in 29 crystals whose d ln m/d ln V was 1 or more, another meta-GGA found no magnetic order in half, and typically differed by a factor of two in the rest."}, "caution": "Some of these results are doubtful; see the notes after them.", "values": {"log_moment_slope_with_log_volume": 2.47, "hydrostatic_bulk_modulus_GPa": 18.9}, "structure": {"cell": {"a": 9.152, "c": 4.428}, "sites": [["Ba", "4g", 0.1549, 0.6549, 0], ["Ca", "2b", 0, 0, 0.5], ["Zn", "4h", 0.3615, 0.8615, 0.5]], "relaxed_in": "r²SCAN", "starting_structure": "a calculated one from the Alexandria database"}, "ground_state": {"method": "r²SCAN", "program": "dft", "energy_above_hull_meV_per_atom": 90, "magnetic_order": "ferromagnetic", "kind_of_order_is_decided_in_this_method": false}, "notes_on_the_results": {"notes": ["With 2% less and more volume (steps of 0.02 in ln V), and the shape and atoms relaxed, in the same magnetic order, the pressure changes by +0.39 and −0.36 GPa, which is a bulk modulus of 18.9 GPa. Each 1% of volume changes a by 0.25% and c by 0.51%.", "The integral of the spin density's size, which is 0.26 μB per atom, changes by −4.74% when squeezed and by +5.13% when stretched, so d ln m/d ln V is 2.47. The net moment changes by −0.060 and +0.062 μB per formula unit.", "Its elastic constants didn't settle whether the structure is mechanically stable, and these results are for it with its symmetry kept.", "The remaining notes are on the crystal's structure and ground state.", "The magnetic order is undecided, since a rougher run with opposed spins, which are slight within the atomic spheres, ended near or below parallel spins and wasn't followed up. DFT often gives a metal weak moments that the real one lacks, so this one's may not be real."]}, "run_times": {"this_property": ["r²SCAN relaxation in a fixed cell, 7 runs (10 atoms, 252 k-points, spin-polarised): from 32 s (1 step) to 86 s (4 steps) on 16 vCPUs, summing to 6.9 min."]}}